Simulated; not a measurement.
{"formula": "Rb3K2ReO6", "space_group": "C2/m", "property": "orbital make-up of the electronic states", "method": {"name": "r²SCAN, with Löwdin's projections of the states", "program": "our DFT code", "known_error": "In our tests on 61 crystals, our DFT code and VASP agreed within 0.05 eV on a centre and 1 point on a share nine times in ten, but another choice of orbitals often changes a share by 10 to 60% of itself, and typically moves a centre by 0.1 eV, or by 0.3 for an early metal's d and 0.7 for a metal's p."}, "notes": ["Our DFT code projects the states on free atoms' orbitals, made orthogonal by Löwdin's method, and our own script averages over energy, so counts and shares are approximate.", "A shell's centre is the mean energy of the middle 80% of its filled states, over all its element's atoms, and its marks are the means around their 10% and 90% points. Its count includes its share of the bonds, so a formally empty shell has one too.", "What a shell has below the lowest energy that is counted, as in the 2s bands of N, O and F, is left out, so its count can be short.", "Energies are from the valence-band top, and states are counted down to −12 eV, or −17 for Rb 4p and K 3p. A shell may have gaps between its marks, so its centre is a mean and needn't be a level. Weight in a distant band can pull a mark far out, and the centre too.", "The shares of the highest filled and the lowest empty state are means over any states that are degenerate with them. Those within 0.3 eV can differ, since a flatter band nearby can outweigh that state.", "The rest of the states lies in shells that aren't named, such as most elements' outer s, or in no orbital, as between the atoms. Most metals' empty p shells aren't projected on, so their neighbours' counts and shares take in part of that weight.", "These states are calculated without spin–orbit coupling, which would split Rb 4p and Re 5d.", "The remaining notes are on the crystal's structure and ground state.", "The gap in r²SCAN is typically 20 to 30% too narrow, by our tests."], "values": {"filled_shells": {"Rb 4p": {"electrons_per_atom": 5.9, "centre_eV": -10.2, "lower_mark_eV": -10.8, "upper_mark_eV": -9.9}, "K 3p": {"electrons_per_atom": 6.0, "centre_eV": -12.09, "lower_mark_eV": -12.3, "upper_mark_eV": -11.9}, "Re 5d": {"electrons_per_atom": 3.8, "centre_eV": -4.17, "lower_mark_eV": -4.5, "upper_mark_eV": -3.9}, "O 2p": {"electrons_per_atom": 5.0, "centre_eV": -1.57, "lower_mark_eV": -4.3, "upper_mark_eV": -0.1}}, "shares_within_0.3_eV_of_the_valence_band_top_percent": {"O 2p": 97, "the rest": 3}, "shares_within_0.3_eV_of_the_conduction_band_bottom_percent": {"Re 5d": 50, "O 2p": 36, "the rest": 14}, "shares_of_the_highest_filled_state_percent": {"O 2p": 97, "the rest": 3}, "shares_of_the_lowest_empty_state_percent": {"Re 5d": 49, "O 2p": 30, "the rest": 21}}, "structure": {"cell": {"a": 6.398, "b": 10.981, "c": 6.413, "beta": 109.29}, "sites": [["Rb", "2a", 0, 0, 0], ["Rb", "4g", 0, 0.3282, 0], ["K", "4h", 0, 0.1659, 0.5], ["Re", "2d", 0, 0.5, 0.5], ["O", "4i", 0.3197, 0, 0.6834], ["O", "8j", 0.1822, 0.3777, 0.6801]], "relaxed_in": "r²SCAN", "starting_structure": "a calculated one from the Open Quantum Materials Database"}, "ground_state": {"method": "r²SCAN", "program": "our DFT code", "energy_above_hull_meV_per_atom": 0, "magnetic_order": "none"}, "notes_on_the_results": {"notes": ["The highest energy at which Rb 4p holds most of the states is −9.78 eV, and the next band begins 5.15 eV above that. The highest energy at which K 3p holds most of the states is −11.83 eV, and the next band begins 0.85 eV above that."]}, "run_times": {"this_property": ["Our DFT code, r²SCAN single point with density of states (12 atoms, 100 k-points, 1,089-point k-mesh for the density of states): 24 s on 16 vCPUs (Intel Xeon)."]}}